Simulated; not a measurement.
{"material": "amorphous Si₃N₄", "defect": "Ru in place of Si", "method": "These results are calculated by density functional theory, in the hybrid HSE06 unless a key names another functional. The film is modelled by 6 periodic cells, with no surface, which were chosen from 32 for a low energy, a wide gap and few dangling bonds. First learned NEP potentials quenched them from the melt at about 20 K/ps and a chosen density, with springs against gas molecules, and the learned PET-MAD-S 1.6 annealed those. r²SCAN then aged each by keeping whichever of over 100 local disturbances lowered it, and r²SCAN+rVV10 relaxed it to zero stress. Plain r²SCAN then relaxed its atoms once more. Each site is a random Si atom of a cell. The film only relaxes about the defect, and isn't melted or annealed with it, so an impurity that was there during growth may be bonded otherwise. Our plane-wave PAW DFT code relaxed each charge at fixed volume and spin, first in r²SCAN (500 eV) from distorted starts and from the neighbouring charges' structures, and then in HSE06 (450 eV) from the best of those, at Γ. Spin–orbit coupling and zero-point motion are left out. Charged cells have Kumagai and Oba's correction, and vertical levels that of Gake et al., both in our own code, with the film's dielectric constants from perturbation theory in r²SCAN, at Γ in one to three of its cells.", "known_error": "In our tests, mostly on vacancies, H and main-group guests in oxides and nitrides, a site's thermodynamic level in HSE06 moved by 0.05 eV in VASP at the same structures (root mean square), by 0.2 in a cell four times as large, and by 0.2 with 60% more starts, which moved a mean of six sites by 0.1. Most hardly moved, and a few by 1 eV or more. Those starts moved HSE06's vertical levels by 0.4 eV, and formation energies in both HSE06 and r²SCAN by 0.2, apart from two sites in Si₃N₄. Where we compared them, HSE06's gaps of such cells lay from about 1.5 eV under measured ones (SiO₂ and AlN) to about 1 over (Nb₂O₅), so whether a level near an edge is in a real film's gap isn't settled.", "check_against_measurements": "We found no measured level of an identified defect in an amorphous nitride. In HSE06, eleven vertical levels in amorphous oxides were 0.9 eV from measured absorption, photoemission and detrapping energies (root mean square), which misses our bar of 0.6, though an absorption also has the attraction that these leave out. The error in a change was 1.2 eV, against 2.1 for predicting none. HSE06's thermodynamic levels in two silicate glasses failed against redox potentials in melts: under 80% of pairs were in order, and changes were worse than predicting none. A melt compensates each charge and these cells don't, and the errors follow the defect's charge, by about 1 eV for each unit.", "definitions": "A level is the Fermi level at which two relaxed charges are equal in energy, whatever barrier lies between them. A vertical level keeps the atoms of its first charge, and has no attraction between electron and hole. Each method's edges are its own highest filled and lowest empty levels of the same cell with nothing added. They can be tail states, and they and the film's own traps can lie on the miscoordinated atoms that a fast quench leaves. U is the level at which a charge gains an electron less that at which it loses one. It is given only at sites where every carrier is on or beside the defect, and the spin on the Ru changes in both steps with no bond between anions made or broken, so its mean needn't be the difference of the mean levels. A carrier counts as spread if under about half of it lies in a sphere of 15 atoms' volume. So small a cell can't hold a shallow, hydrogen-like state. A state with no unpaired electron is spin-restricted. Each method has its own state of each charge, which is the lowest that it found, except that one with a spread carrier has to be 0.7 eV lower to count, and one with a carrier trapped elsewhere 0.5 eV. Charges that weren't tried can be lower, as the film itself can trap further carriers. A bond is any contact within 0.45 Å of the covalent radii's sum that no third atom bridges at over 80°. Formation energies have the Fermi level at the method's own valence edge, and exchange atoms with hcp Ru and Si. They leave out what the glass itself gained, where undoing the defect shows a gain. If the Ru held all the change, its formal valence would be the charge plus 4. An atom's spin or share is that in its Voronoi cell.", "charges_tried": ["+2", "+1", "0", "−1", "−2"], "site": "2 of 6", "place_angstrom": [5.31, 7.75, 8.09], "bonds_of_the_Si_that_was_there_in_r2scan": "N at 1.73, N at 1.74, N at 1.75, N at 1.76 Å", "the_host_cells_atoms_by_number_of_bonds_in_r2scan": {"N": {"2": 1, "3": 60, "4": 3}, "Si": {"4": 46, "5": 2}}, "structure_before_relaxing_made_from_the_r2scan_host": {"lattice_angstrom": [[10.619, -0.158, -0.106], [-0.158, 10.69, -0.141], [-0.106, -0.141, 10.479]], "positions_angstrom": {"N1": [0.55, 4.46, 7.62], "N2": [4.6, 6.64, 1.6], "N3": [0.06, 0.04, 9.48], "N4": [8.17, 7.61, 5.54], "N5": [5.01, 1.41, 7.91], "N6": [9.99, 6.92, 7.73], "N7": [3.79, 0.19, 2.84], "N8": [1.54, 6.43, 2.78], "N9": [5.34, 2.45, 2.53], "N10": [9.63, 4.79, 9.61], "N11": [8.57, 9.39, 0.23], "N12": [2.85, 2.61, 3.83], "N13": [8.96, 4.4, 1.33], "N14": [6.06, 8.9, 1.23], "N15": [9.39, 5.34, 3.94], "N16": [0.97, 1.73, 7.36], "N17": [8.9, 1.53, 7.37], "N18": [7.3, 2.91, 9.3], "N19": [1.65, 4.62, 5.12], "N20": [2.07, 8.1, 8.61], "N21": [0.48, 9.07, 1.73], "N22": [0.34, 3.34, 2.8], "N23": [2.88, 5.61, 7.9], "N24": [4.03, 3.67, 6.18], "N25": [1.42, 6.94, 6.08], "N26": [4.28, 9.87, 5.14], "N27": [3.47, 9.45, 0.34], "N28": [5.15, 1.53, 4.97], "N29": [1.36, 10.52, 4.1], "N30": [-0.05, 8.21, 4.43], "N31": [8.09, 2.64, 3.16], "N32": [10.11, 2.69, 4.92], "N33": [9.4, 1.93, 0.3], "N34": [3.03, 3.09, 8.62], "N35": [6.72, 2.96, 6.47], "N36": [8.3, 8.12, 2.8], "N37": [1.63, 1.11, 1.49], "N38": [6.93, 7.29, 7.66], "N39": [3.98, 5.3, 3.74], "N40": [2.85, 8.22, 4.15], "N41": [4.43, 7.19, 9.51], "N42": [4.89, 9.41, 8.45], "N43": [5.58, 4.73, 8.1], "N44": [5.77, 7.71, 4.06], "N45": [2.2, 6.57, 0.4], "N46": [4.1, 1.62, 0.25], "N47": [9.72, 0.06, 5.54], "N48": [6.36, 5.55, 5.37], "N49": [7.35, 0.08, 9.34], "N50": [6.81, -0.2, 6.52], "N51": [6.74, 5.3, 2.7], "N52": [0.83, 9.57, 6.78], "N53": [9.88, 0.44, 2.74], "N54": [7.0, 0.95, 1.13], "N55": [2.98, 3.95, 1.55], "N56": [4.83, 7.48, 6.45], "N57": [7.17, 5.92, -0.07], "N58": [9.87, 6.99, 0.83], "N59": [8.34, 4.55, 7.32], "N60": [5.41, 4.22, 0.36], "N61": [8.78, 9.35, 7.65], "N62": [2.68, 0.18, 8.81], "N63": [6.59, 10.54, 3.47], "N64": [0.72, 2.88, 10.04], "Si65": [0.19, 9.79, 5.16], "Si66": [4.62, 8.1, 0.63], "Si67": [0.58, 10.62, 2.52], "Si68": [3.36, 0.32, 1.18], "Si69": [1.91, 2.86, 2.38], "Si70": [5.16, 2.37, 6.41], "Si71": [6.01, 0.01, 8.06], "Si72": [3.22, 4.07, 4.69], "Si73": [8.54, 7.73, 7.23], "Si74": [5.89, 0.03, 5.09], "Si75": [6.84, 1.52, 2.72], "Si76": [4.31, 8.19, 5.04], "Si77": [7.69, 1.59, 10.31], "Si78": [8.51, -0.06, 6.72], "Si79": [5.98, 5.63, 1.19], "Si80": [5.6, 5.83, 3.87], "Si81": [3.21, 9.35, 9.07], "Si82": [0.13, 4.29, 4.31], "Si83": [1.45, 7.29, 4.33], "Si84": [6.7, 8.83, 2.92], "Si85": [3.69, 1.57, 9.02], "Si86": [9.71, 1.98, 3.33], "Si87": [8.93, 9.93, 9.21], "Si88": [9.95, 3.58, 0.15], "Si89": [8.23, 4.39, 2.87], "Si90": [1.65, 5.39, 6.66], "Si91": [4.47, 3.08, 1.15], "Si92": [3.94, 4.32, 7.79], "Si93": [1.3, 3.11, 8.44], "Si94": [10.22, 1.64, 6.21], "Si95": [6.99, 10.07, 0.37], "Si96": [4.25, 1.71, 3.57], "Si97": [9.39, 8.5, 1.46], "Si98": [3.05, 5.73, 2.02], "Si99": [9.09, 7.19, 4.14], "Si100": [6.51, 7.19, 5.89], "Si101": [0.37, 1.46, 0.15], "Si102": [1.14, 0.17, 8.07], "Si103": [8.85, 5.76, 0.32], "Si104": [7.93, 2.86, 7.65], "Si105": [2.77, 6.66, 9.3], "Si106": [0.94, 7.31, 1.36], "Si107": [6.71, 4.64, 6.7], "Si108": [2.96, 9.94, 4.0], "Si109": [6.38, 4.36, 9.57], "Si110": [0.9, 7.96, 7.35], "Si111": [9.78, 5.19, 8.0], "Ru112": [5.31, 7.75, 8.09]}}, "gap_in_hse06_ev": 4.48, "gap_in_r2scan_ev": 3.59, "levels": [{"charges": "+2/+1", "above_valence_edge_in_hse06_ev": -0.21, "below_conduction_edge_in_hse06_ev": 4.69, "above_valence_edge_in_r2scan_ev": -0.48, "notes_on_hse06": ["Here it lies below the valence edge, so charge +2 is at best metastable."]}, {"charges": "+1/0", "above_valence_edge_in_hse06_ev": 0.41, "below_conduction_edge_in_hse06_ev": 4.07, "above_valence_edge_in_r2scan_ev": 0.08}, {"charges": "0/−1", "above_valence_edge_in_hse06_ev": 1.8, "below_conduction_edge_in_hse06_ev": 2.68, "above_valence_edge_in_r2scan_ev": 1.44}, {"charges": "−1/−2", "above_valence_edge_in_hse06_ev": 2.65, "below_conduction_edge_in_hse06_ev": 1.83, "above_valence_edge_in_r2scan_ev": 2.18}], "vertical_levels": [{"from_charge": "+2", "to_charge": "+1", "above_valence_edge_in_hse06_ev": 0.5, "below_conduction_edge_in_hse06_ev": 3.98}, {"from_charge": "+1", "to_charge": "0", "above_valence_edge_in_hse06_ev": 1.28, "below_conduction_edge_in_hse06_ev": 3.2}, {"from_charge": "0", "to_charge": "−1", "above_valence_edge_in_hse06_ev": 2.45, "below_conduction_edge_in_hse06_ev": 2.03}, {"from_charge": "−1", "to_charge": "0", "above_valence_edge_in_hse06_ev": 0.68, "below_conduction_edge_in_hse06_ev": 3.8}, {"from_charge": "−1", "to_charge": "−2", "above_valence_edge_in_hse06_ev": 3.29, "below_conduction_edge_in_hse06_ev": 1.18}, {"from_charge": "−2", "to_charge": "−1", "above_valence_edge_in_hse06_ev": 2.08, "below_conduction_edge_in_hse06_ev": 2.4}], "u_by_charge_in_hse06_ev": {"+1": 0.62, "0": 1.39, "−1": 0.85}, "states_in_hse06": [{"charge": "+2", "unpaired_electrons": 2, "carriers": "on or beside the defect", "formation_energy_in_r2scan_ev": 5.45, "correction_included_in_hse06_ev": 1.14, "bonds_of_the_added_Ru": "N at 1.83, N at 1.84, N at 1.87, N at 2.07, N at 2.30 Å", "atoms_with_most_spin": [{"atom": "Ru112", "spin": 1.06}, {"atom": "N38", "spin": 0.37, "from_the_added_atom_angstrom": 1.8, "bonds": "Si at 1.77, Ru at 1.83, Si at 1.93 Å"}, {"atom": "N56", "spin": 0.37, "from_the_added_atom_angstrom": 1.8, "bonds": "Si at 1.71, Si at 1.83, Ru at 1.84 Å"}], "other_minima": [{"uncorrected_energy_over_this_in_hse06_ev": -0.27, "unpaired_electrons": 4, "carriers": "some trapped elsewhere in the film"}, {"uncorrected_energy_over_this_in_hse06_ev": 0.21, "unpaired_electrons": 0}], "unpaired_electrons_tried_in_either_method": [0, 2, 4], "starts": {"HSE06": 3, "r²SCAN": 18}, "largest_force_ev_per_angstrom": 0.04, "relaxed_positions_of_atoms_that_moved_over_0.15_angstrom": {"N25": [1.56, 6.97, 6.08], "N41": [4.38, 7.09, 9.73], "N42": [4.82, 9.22, 8.41], "N43": [5.6, 4.94, 8.07], "N56": [4.85, 7.4, 6.29], "Si66": [4.6, 8.18, 0.76], "Si71": [5.95, -0.14, 8.04], "Si76": [4.31, 8.17, 4.87], "Si100": [6.58, 7.22, 5.71], "Ru112": [5.25, 7.21, 8.08]}}, {"charge": "+1", "unpaired_electrons": 3, "carriers": "on or beside the defect", "lowest_of_the_charges_tried_at_fermi_levels": "below 0.41 eV", "formation_energy_in_r2scan_ev": 4.98, "correction_included_in_hse06_ev": 0.37, "bonds_of_the_added_Ru": "N at 1.87, N at 1.88, N at 1.89, N at 2.02, N at 2.42 Å", "atoms_with_most_spin": [{"atom": "Ru112", "spin": 1.77}, {"atom": "N38", "spin": 0.34, "from_the_added_atom_angstrom": 1.9, "bonds": "Si at 1.73, Si at 1.84, Ru at 1.88 Å"}, {"atom": "N56", "spin": 0.31, "from_the_added_atom_angstrom": 1.9, "bonds": "Si at 1.69, Si at 1.79, Ru at 1.87 Å"}, {"atom": "N41", "spin": 0.14, "from_the_added_atom_angstrom": 1.9, "bonds": "Si at 1.74, Si at 1.75, Ru at 1.89 Å"}], "other_minima": [{"uncorrected_energy_over_this_in_hse06_ev": 0.04, "unpaired_electrons": 1}], "unpaired_electrons_tried_in_either_method": [1, 3], "starts": {"HSE06": 2, "r²SCAN": 20}, "largest_force_ev_per_angstrom": 0.019, "relaxed_positions_of_atoms_that_moved_over_0.15_angstrom": {"N38": [7.08, 7.14, 7.51], "N41": [4.31, 7.15, 9.74], "N43": [5.58, 4.93, 8.1], "N56": [4.96, 7.46, 6.34], "Si66": [4.57, 8.15, 0.78], "Si73": [8.66, 7.72, 7.13], "Si100": [6.62, 7.19, 5.73], "Ru112": [5.33, 7.34, 8.16]}}, {"charge": "0", "unpaired_electrons": 2, "carriers": "on or beside the defect", "lowest_of_the_charges_tried_at_fermi_levels": "above 0.41 eV and below 1.80 eV", "formation_energy_in_r2scan_ev": 5.05, "bonds_of_the_added_Ru": "N at 1.88, N at 1.89, N at 2.02, N at 2.05, N at 2.41 Å", "atoms_with_most_spin": [{"atom": "Ru112", "spin": 1.43}, {"atom": "N56", "spin": 0.21, "from_the_added_atom_angstrom": 1.9, "bonds": "Si at 1.68, Si at 1.76, Ru at 1.88 Å"}], "other_minima": [{"uncorrected_energy_over_this_in_hse06_ev": 0.43, "unpaired_electrons": 0}], "unpaired_electrons_tried_in_either_method": [0, 2, 4], "starts": {"HSE06": 2, "r²SCAN": 13}, "largest_force_ev_per_angstrom": 0.016, "relaxed_positions_of_atoms_that_moved_over_0.15_angstrom": {"N4": [8.26, 7.71, 5.42], "N35": [6.63, 3.15, 6.58], "N38": [7.18, 6.78, 7.41], "N41": [4.31, 7.18, 9.73], "N43": [5.56, 4.96, 8.16], "N56": [5.05, 7.57, 6.37], "N59": [8.47, 4.48, 7.27], "Si66": [4.57, 8.16, 0.77], "Si73": [8.65, 7.63, 7.11], "Si100": [6.63, 7.18, 5.7], "Si107": [6.84, 4.9, 6.79], "Ru112": [5.41, 7.37, 8.21]}}, {"charge": "−1", "unpaired_electrons": 1, "carriers": "on or beside the defect", "lowest_of_the_charges_tried_at_fermi_levels": "above 1.80 eV and below 2.65 eV", "formation_energy_in_r2scan_ev": 6.49, "correction_included_in_hse06_ev": 0.02, "bonds_of_the_added_Ru": "N at 1.99, N at 1.99, N at 2.05, N at 2.20, N at 2.48 Å", "atoms_with_most_spin": [{"atom": "Ru112", "spin": 0.82}], "other_minima": [{"uncorrected_energy_over_this_in_hse06_ev": 0.41, "unpaired_electrons": 3}], "unpaired_electrons_tried_in_either_method": [1, 3, 5], "starts": {"HSE06": 2, "r²SCAN": 16}, "largest_force_ev_per_angstrom": 0.013, "relaxed_positions_of_atoms_that_moved_over_0.15_angstrom": {"N4": [8.24, 7.72, 5.42], "N6": [10.13, 6.84, 7.63], "N11": [8.39, 9.33, 0.11], "N25": [1.59, 6.93, 6.09], "N27": [3.34, 9.47, 0.53], "N35": [6.64, 3.17, 6.61], "N38": [7.29, 6.69, 7.41], "N41": [4.15, 7.42, 9.71], "N42": [5.3, 9.54, 9.06], "N43": [5.58, 4.99, 8.17], "N45": [2.07, 6.48, 0.47], "N49": [7.56, 0.22, 9.18], "N54": [6.91, 0.89, 0.98], "N56": [5.13, 7.7, 6.54], "N59": [8.54, 4.44, 7.22], "N62": [2.81, 0.03, 8.81], "Si66": [4.5, 8.15, 0.85], "Si73": [8.7, 7.61, 7.09], "Si76": [4.4, 8.27, 5.15], "Si81": [3.37, 9.16, 9.26], "Si95": [6.69, 9.98, 0.06], "Si100": [6.6, 7.2, 5.77], "Si105": [2.64, 6.66, 9.4], "Si107": [6.91, 4.92, 6.78], "Ru112": [5.66, 7.17, 8.44]}}, {"charge": "−2", "unpaired_electrons": 0, "carriers": "on or beside the defect", "lowest_of_the_charges_tried_at_fermi_levels": "above 2.65 eV", "formation_energy_in_r2scan_ev": 8.68, "correction_included_in_hse06_ev": 0.46, "bonds_of_the_added_Ru": "N at 2.02, N at 2.06, N at 2.15, N at 2.19, N at 2.46 Å", "other_minima": [{"uncorrected_energy_over_this_in_hse06_ev": 0.33, "unpaired_electrons": 2}, {"uncorrected_energy_over_this_in_hse06_ev": 1.05, "unpaired_electrons": 4}], "unpaired_electrons_tried_in_either_method": [0, 2, 4], "starts": {"HSE06": 3, "r²SCAN": 17}, "largest_force_ev_per_angstrom": 0.033, "relaxed_positions_of_atoms_that_moved_over_0.15_angstrom": {"N4": [8.22, 7.74, 5.4], "N6": [10.13, 6.82, 7.61], "N11": [8.38, 9.33, 0.12], "N25": [1.59, 6.92, 6.09], "N27": [3.3, 9.47, 0.56], "N35": [6.67, 3.15, 6.58], "N38": [7.32, 6.63, 7.36], "N41": [4.11, 7.51, 9.7], "N42": [5.29, 9.66, 9.14], "N43": [5.6, 4.93, 8.17], "N45": [2.06, 6.47, 0.46], "N49": [7.59, 0.23, 9.18], "N54": [6.92, 0.89, 0.98], "N56": [5.11, 7.67, 6.57], "N59": [8.57, 4.39, 7.2], "N61": [8.73, 9.2, 7.63], "N62": [2.81, 0.02, 8.8], "Si66": [4.48, 8.16, 0.84], "Si71": [6.14, 0.04, 8.13], "Si73": [8.69, 7.58, 7.07], "Si76": [4.41, 8.25, 5.18], "Si81": [3.38, 9.15, 9.27], "Si95": [6.66, 9.98, 0.06], "Si97": [9.28, 8.53, 1.36], "Si105": [2.63, 6.69, 9.39], "Si107": [6.93, 4.9, 6.76], "Ru112": [5.76, 7.04, 8.56]}}]}